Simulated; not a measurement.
{"formula": "Rh2ZrSn", "space_group": "Pmmn", "property": "electric field gradients and quadrupole couplings", "method": {"name": "r²SCAN", "program": "dft", "known_error": "In our tests on 74 crystals, 83 quadrupole couplings of various elements lay typically 10% from the measured ones, and within 25% four times in five, though small ones can be far off."}, "notes": ["The gradients are for atoms at rest. Vzz is the tensor's principal value of largest size. A coupling is the size of eQVzz/h, for the isotope's tabulated quadrupole moment Q (Stone, IAEA, INDC(NDS)-0833, 2021).", "Spin–orbit coupling is left out, which can move the gradients at and beside Sn. In our tests it moved some heavy elements' by next to nothing, and Bi's in Bi₂Se₃ by over half."], "caution": "Some of these results are doubtful; see the notes after them.", "structure": {"origin_choice": 2, "cell": {"a": 4.734, "b": 6.048, "c": 4.754}, "sites": [["Rh", "4e", 0.25, 0.4974, 0.207], ["Zr", "2a", 0.25, 0.25, 0.7182], ["Sn", "2b", 0.25, 0.75, 0.7234]], "relaxed_in": "r²SCAN", "starting_structure": "a calculated one from the Open Quantum Materials Database"}, "values": {"sites": {"Rh": {"Vzz_1e21_V_per_m2": 3.41, "asymmetry": 0.64}, "Zr": {"Vzz_1e21_V_per_m2": 0.12, "asymmetry": 0.33, "Vzz_axis": "along a", "isotope": "91Zr", "quadrupole_coupling_size_MHz": 0.497, "highest_NQR_line_MHz": 0.146}, "Sn": {"Vzz_1e21_V_per_m2": 0.35, "asymmetry": 0.53}}}, "ground_state": {"method": "r²SCAN", "program": "dft", "energy_above_hull_meV_per_atom": 34, "magnetic_order": "none"}, "notes_on_the_results": {"notes": ["At Zr, a coarser mesh of k-points changes the gradient by 5%.", "At Rh and Sn, a coarser mesh of k-points may change the gradient by up to a quarter, or by 0.04 × 10²¹ V/m² where it is small.", "The remaining notes are on the crystal's structure and ground state.", "Another structure of this formula, one from OQMD in space group I4/mmm, lies 30 meV per atom below the crystal."]}, "run_times": {"this_property": ["r²SCAN single point with electric field gradients, 2 runs (8 atoms): 13 s (1,400 k-points) and 24 s (2,880 k-points) on 16 vCPUs (Intel Xeon)."]}}